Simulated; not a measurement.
{"property": "XPS core-level shifts at a defect", "host": "SiGe, ordered as zinc blende (the real alloy is random)", "formula": "SiGe", "space_group": "F-43m", "defect": "P on a site of Ge next to an interstitial H", "symbol": "P_Ge–H_i(0)", "charge": 0, "series": ["Core-level shifts of P in SiGe, ordered as zinc blende (the real alloy is random)", "Core-level shifts of the host's atoms around a guest on a site of Ge next to an interstitial H in SiGe, ordered as zinc blende (the real alloy is random)"], "method": "Every value is calculated by DFT, and not measured, in the plane-wave PAW program VASP 6.6.1. The cell has 216 sites, on a lattice from r²SCAN in our DFT code, with one mean-value k-point, a cutoff of 410 eV, a finer grid for the density than usual and the PAW files Ge_GW, H, P_GW and Si_GW. The start is the lowest state of this charge in an earlier search of many sites, shapes and spins, in r²SCAN and HSE06. Its relaxation is in the meta-GGA r²SCAN, as a closed shell. That state's bonds, charges and core levels are used to choose at most three atoms, within 5.5 Å of the defect. On that structure, r²SCAN, the screened hybrid HSE06 and the GGA PBEsol give each one's binding energy as the difference of two total energies (ΔSCF), without and with a whole core hole. Its electron leaves the cell, the valence electrons relax, and the atoms and the other core electrons are held. The hole has no spin, and there is no spin–orbit coupling. Such an energy holds a constant of the PAW file, so only its shift is given, from a reference in the same supercell. Our own code aligns each cell with the perfect one by its far atoms' core levels, and takes out the potential of a charged defect's images, as Kumagai and Oba's point charges (Phys. Rev. B 89, 195205) in the crystal's calculated static permittivity. Bader charges are from critic2, with the smooth valence density summed in the whole density's basins, so they can differ from all-electron ones. The warm-ups start from neutral atoms' density, which in a charged cell draws a harmless warning from VASP's mixer (BRMIX).", "definitions": "A positive shift is to a higher binding energy. It's that between two peaks of one sample, with one Fermi level, in the limit of few defects. A defect that moves the Fermi level also moves all the peaks together, which isn't counted. A charged defect's own potential is counted, with no screening by free carriers or by a nearby defect of the other sign. The initial-state part is from the Kohn–Sham core level in the ground state, and the screening part is the rest, which is negative where the electrons screen the hole better than at the reference. The final state is the one that an SCF with a closed shell reached, and there are no satellites, widths or intensities. Few atoms lie beside a dilute defect, so a shift doesn't show that its peak could be seen. A small v is a vacancy.", "lab_check": "This method missed its lab check, whose mark was a mean miss of 25%. On 36 shifts of a host's atom with one or two known bonds changed, r²SCAN's mean miss was 0.63 eV, or 56% of the measured shifts' mean size (59% in HSE06 and 52% in PBEsol). Of the 34 that were measured at 0.3 eV or more, it gave 33 the right sign and 1 almost no shift, but it gave the smaller shift of Si–H in silicon the wrong sign. All are lines of O, C, Si, Ge or As, so no metal's line was checked, and none was measured at a lone defect in a bulk crystal. They are of the same bond at a surface, at an interface or in a film, where its strain, screening and charge differ. Our shift was too large in 13 of the 14 where our defect was charged (mostly O–H), and too small in 15 of the 22 where it was neutral. On 6 shifts between two forms of a guest, mostly in heavily doped or implanted samples, r²SCAN's mean miss was 2.55 eV (89%), with every sign right. Most of that miss is from two shifts in SiO₂ between forms of opposite charge, which it made about 2.5 times too large.", "known_error": "In our tests in r²SCAN, a cell about twice as large moved 35 shifts at 16 charged defects by a mean 0.02 eV (1.5% of their mean size) and at most 0.08, and 12 shifts at 6 neutral ones by a mean 0.04 eV (6%) and at most 0.15, at a deep defect in silicon. A cutoff of 600 eV with harder PAW files for the light elements moved 20 shifts by a mean 0.01 eV (0.7%). Like atoms' core levels in the perfect cells differ by up to 0.04 eV, and mostly by under 0.01, so a shift of under 0.1 eV means little. Searching 61 defects again, with three times the random moves, found a lower state at 7 of their 183 stable charges (4%).", "notes": ["H has no core level.", "With one k-point, atoms that should be alike beside a deep defect in silicon can differ in their places and shifts, and the most shifted of them is the one given. This host's narrow gap probably gives it the same error.", "In our tests on a few gas molecules, the frozen core of this PAW file for P made P 2p shifts about 8% larger than all-electron ΔSCF's in PySCF.", "In our tests on a few gas molecules, the frozen core of this PAW file for Si made Si 2p shifts about 10% larger than all-electron ΔSCF's in PySCF with bonds to F or Cl, and about 20% with bonds to O."], "lines": [{"line": "P 2p", "atom": "P2", "which": "the defect's own P", "neighbours_in_r²SCAN": "3 Si at 2.31 Å", "Bader_charge_in_r²SCAN_e": -1.38, "against": "the line of P_Ge(+1) in the same crystal", "shift_eV": {"r²SCAN": -1.18, "HSE06": -1.21, "PBEsol": -1.08}, "agreement_between_methods": "The three methods agree on the sign. They span 0.13 eV, or 11% of their mean size.", "parts_in_r²SCAN_eV": {"initial_state": -1.22, "screening": 0.04}, "alignment_and_images_included_in_r²SCAN_eV": -0.19, "reference_sites_in_r²SCAN": [{"neighbours": "4 Si at 2.36 Å"}], "shift_in_r²SCAN_in_a_cell_of_512_sites_eV": -1.18}, {"line": "Si 2p", "atom": "Si3", "which": "the Si whose bonds the defect changes most, or one of several such, which is on or near a site of its own, 1.5 Å from the nearest part of the defect", "neighbours_in_r²SCAN": "1 H at 1.53 Å, 3 Ge at 2.37 Å and 1 P at 3.05 Å", "Bader_charge_in_r²SCAN_e": 0.84, "against": "the line of Si in the perfect crystal", "shift_eV": {"r²SCAN": -0.21, "HSE06": -0.2, "PBEsol": -0.21}, "agreement_between_methods": "The three methods agree on the sign. They span 0.01 eV, or 5% of their mean size.", "parts_in_r²SCAN_eV": {"initial_state": -0.3, "screening": 0.09}, "alignment_and_images_included_in_r²SCAN_eV": 0.01, "reference_sites_in_r²SCAN": [{"neighbours": "4 Ge at 2.40 Å", "Bader_charge_e": 0.35}], "shift_in_r²SCAN_in_a_cell_of_512_sites_eV": -0.21}, {"line": "Si 2p", "atom": "Si4", "which": "of the Si at and around the defect, the one with the largest initial-state shift, which is on or near a site of its own, 2.3 Å from the nearest part of the defect", "neighbours_in_r²SCAN": "1 P at 2.31 Å and 3 Ge at 2.40 to 2.42 Å", "Bader_charge_in_r²SCAN_e": 0.67, "against": "the line of Si in the perfect crystal", "shift_eV": {"r²SCAN": 0.39, "HSE06": 0.4, "PBEsol": 0.35}, "agreement_between_methods": "The three methods agree on the sign. They span 0.05 eV, or 13% of their mean size.", "parts_in_r²SCAN_eV": {"initial_state": 0.37, "screening": 0.02}, "alignment_and_images_included_in_r²SCAN_eV": 0.01, "reference_sites_in_r²SCAN": [{"neighbours": "4 Ge at 2.40 Å", "Bader_charge_e": 0.35}], "shift_in_r²SCAN_in_a_cell_of_512_sites_eV": 0.39}], "structure_in_r²SCAN": {"shape": "One H lies between the sites, with 1 Si at 1.53 Å. One P lies on a 4-fold site of Ge, with 3 Si at 2.31 Å. Those two atoms are 4.58 Å apart.", "largest_force_eV_per_Å": 0.03, "triplet_above_the_closed_shell_at_this_structure_and_k_point_eV": 1.12, "nearest_and_most_shifted_atoms": {"columns": "atom, x, y and z (Å from the defect's middle), Bader charge (e), and initial-state shift (eV; Ge 2p, P 2p and Si 2p) from its own site in the perfect crystal, or for one of the defect's own atoms from its reference. The initial-state shifts of Ge are rough here, with the d shell frozen, which has moved them by up to 0.6 eV, or more than their size", "rows": ["H1 -1.328 -1.320 1.320 -0.67 –", "P2 1.328 1.320 -1.320 -1.38 -1.22", "Si3 -0.435 -0.437 0.437 +0.84 -0.30", "Si4 2.694 2.688 -0.054 +0.67 +0.37", "Si5 2.694 0.054 -2.688 +0.67 +0.37", "Si6 0.059 2.687 -2.687 +0.67 +0.36", "Si7 -2.837 -0.024 2.842 +0.39 -0.09", "Si8 -2.837 -2.842 0.024 +0.39 -0.09", "Si9 -0.017 -2.841 2.841 +0.39 -0.08", "Ge10 -1.478 1.418 1.483 -0.38 -0.17", "Ge11 -1.478 -1.483 -1.418 -0.38 -0.17", "Ge12 1.423 -1.481 1.481 -0.38 -0.16", "Ge13 -4.194 -1.427 1.428 -0.32 -0.04", "Ge14 -1.421 -4.200 1.428 -0.32 -0.04", "Ge15 -1.421 -1.428 4.201 -0.32 -0.04", "Ge16 1.350 -1.391 -4.091 -0.34 +0.09", "Ge17 1.345 -4.228 4.228 -0.38 -0.13"]}, "references": {"P_Ge(+1)": "One P lies on a 4-fold site of Ge, with 4 Si at 2.36 Å."}, "primitive_cell_Å": ["2.7734 -2.7734 0.0000", "-2.7734 0.0000 -2.7734", "2.7734 2.7734 0.0000"], "supercell_matrix": [[3, 6, 3], [3, 0, 3], [3, 0, -3]], "nearest_image_Å": 16.6}, "run_times": ["r²SCAN relaxation in VASP, with core levels and a triplet's single point, 2 runs (216 to 217 atoms): 986 to 1,611 s each on 16 vCPUs (AMD EPYC).", "r²SCAN relaxation of the perfect cell in VASP, with core levels (216 atoms): 697 s on 16 vCPUs (AMD EPYC).", "r²SCAN single point in VASP, and its Bader charges in critic2, 3 runs (216 to 217 atoms): 782 to 859 s each on 16 vCPUs (AMD EPYC).", "r²SCAN single points without a core hole and with each, in VASP, from a semilocal warm-up, 4 runs (216 to 217 atoms): 925 to 3,348 s each on 16 vCPUs (AMD EPYC, Intel Xeon).", "HSE06 single point without a core hole, in VASP, from a semilocal warm-up, 4 runs (216 to 217 atoms): 1,631 to 2,437 s each on 16 vCPUs (AMD EPYC, Intel Xeon).", "HSE06 single point with a core hole, in VASP, from a semilocal warm-up, 6 runs (216 to 217 atoms): 1,538 to 2,088 s each on 16 vCPUs (AMD EPYC, Intel Xeon).", "PBEsol single points without a core hole and with each, in VASP, from a semilocal warm-up, 4 runs (216 to 217 atoms): 280 to 987 s each on 16 vCPUs (AMD EPYC, Intel Xeon).", "PBEsol single point without a core hole, in VASP, from a semilocal warm-up (216 atoms): 227 s on 16 vCPUs (Intel Xeon).", "r²SCAN relaxation in VASP, with core levels and a triplet's single point, 2 runs (512 to 513 atoms): 6,134 to 8,448 s each on 32 vCPUs (AMD EPYC).", "r²SCAN relaxation of the perfect cell in VASP, with core levels (512 atoms): 1,633 s on 32 vCPUs (Intel Xeon).", "r²SCAN single points without a core hole and with each, in VASP, from a semilocal warm-up, 4 runs (512 to 513 atoms): 3,145 to 5,515 s each on 32 vCPUs (AMD EPYC, Intel Xeon)."]}